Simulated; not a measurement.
{"formula": "Sr2InTaO6", "space_group": "P2_1/c", "property": "point defect", "of": {"defect": "Sn on In's site"}, "method": {"name": "HSE06 supercell at one k-point, with the atoms held where r²SCAN left them after a search in PBEsol, and corrected for its size", "program": "VASP 6.6.1, with our DFT code for the band gap and the permittivities, and pydefect 0.10.1 for the correction"}, "notes": ["Charges from +1 to −1 were calculated, in a supercell of 80 atoms whose images lie 11.5 Å apart. There, at one mean-value k-point, away from Γ, VASP relaxed eleven defect structures with PBEsol, and then, with r²SCAN, the best at each charge that the defect held. A relaxation stops, often at its first step in the second functional, once it is predicted to gain under 4 meV more in the first or 8 meV in the second, and that gain is counted. One that runs out of steps may have up to 50 meV left. The size correction (after Kumagai and Oba) uses a static permittivity of 20 to 23 by axis.", "Only the nearest neighbours are listed, so longer bonds may be left out.", "In such a compound of Ta, HSE06's gap may be too wide as well as too narrow, and the levels' depths err with it.", "The remaining notes are on the crystal's structure and ground state.", "In a wide-gap oxide of Ti, V, Nb, Ta, Mo or W, the gap in r²SCAN is typically 0 to 15% below the measured edge of absorption, by our tests."], "structure": {"cell": {"a": 5.735, "b": 5.766, "c": 9.933, "beta": 125.19}, "sites": [["Sr", "4e", 0.2555, 0.0292, 0.7496], ["In", "2a", 0, 0, 0], ["Ta", "2d", 0.5, 0, 0.5], ["O", "4e", 0.1913, 0.0158, 0.2606], ["O", "4e", 0.2623, 0.7064, 0.0352], ["O", "4e", 0.3327, 0.2264, 0.0375]], "relaxed_in": "r²SCAN", "starting_structure": "a measured one from the Crystallography Open Database"}, "values": {"host_band_gap_eV": 5.84, "stable_charges": [1, -1], "transition_levels": [{"charges": "+1/-1", "above_valence_band_eV": 4.63, "below_conduction_band_eV": 1.21}]}, "ground_state": {"method": "r²SCAN", "program": "our DFT code", "energy_above_hull_meV_per_atom": 0, "magnetic_order": "none"}, "notes_on_the_results": {"notes": ["VASP then ran HSE06 on four of the defect's structures and on the perfect cell, with the atoms held. Those are the states that were stable in r²SCAN or might become so, and the hybrid hasn't tested any other charge. The valence-band top is the perfect cell's highest level, moved by r²SCAN's step from its k-point to the true top, and the gap of 5.8 eV is HSE06's by our DFT code. These values leave out spin–orbit coupling, which narrows the ground state's gap by 0.03 eV.", "As the Fermi level rises through the gap, the defect's charge goes from +1 to −1. (+1/−1) lies 4.63 eV above the valence-band top and 1.21 eV below the conduction-band bottom. It takes more than one electron at once (negative U), and there the charge 0 lies 0.43 eV higher.", "Counting from the valence-band top, the study from r²SCAN's energies, in the same gap, has (+1/−1) at 4.70 eV.", "At a charge of +1, it has 6 O at 2.08 Å, where In had 6 O at 2.16 Å. At a charge of −1, it has 6 O at 2.30 to 2.34 Å, where In had 6 O at 2.16 Å."], "on_the_method": {"known_error": "Twenty donors' levels were 0.13 eV from measured ones on average, but the eight deeper than 0.1 eV were 0.3 off and the worst 1.2."}}, "run_times": {"this_property": ["Our DFT code, r²SCAN single point (20 atoms, 36 k-points): 16 s on 4 vCPUs (Intel Xeon).", "Our DFT code, HSE06 single point with band energies (20 atoms, 24 k-points, bands at 6 k-points): 62 s on 16 vCPUs (AMD EPYC).", "Our DFT code, r²SCAN single point with band energies (20 atoms, 64 k-points, bands at 4 k-points): 21 s on 4 vCPUs (Intel Xeon).", "Our DFT code, r²SCAN DFPT Γ-point phonons, permittivity and Born charges with their ground state (20 atoms, 36 k-points, further k-points of its own for the field's response): 56 s on 16 vCPUs (AMD EPYC).", "pydefect, finite-size charge corrections, 16 runs: 2 s each on 4 vCPUs, summing to 32 s.", "Its runs, timed or not, include those on the perfect crystal, and the semilocal search for the defect's structures."]}}